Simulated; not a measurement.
{"formula": "LaAg", "space_group": "Pm-3m", "property": "orbital make-up of the electronic states", "method": {"name": "r²SCAN, with Löwdin's projections of the states", "program": "our DFT code", "known_error": "In our tests on 61 crystals, our DFT code and VASP agreed within 0.05 eV on a centre and 1 point on a share nine times in ten, but another choice of orbitals often changes a share by 10 to 60% of itself, and typically moves a centre by 0.1 eV, or by 0.3 for an early metal's d and 0.7 for a metal's p."}, "notes": ["Our DFT code projects the states on free atoms' orbitals, made orthogonal by Löwdin's method, and our own script averages over energy, so counts and shares are approximate.", "A shell's centre is the mean energy of the middle 80% of its filled states, over all its element's atoms, and its marks are the means around their 10% and 90% points. Its count includes its share of the bonds, so a formally empty shell has one too.", "Energies are from the Fermi level, and states are counted down to −12 eV, or −17 for La 5d. A shell may have gaps between its marks, so its centre is a mean and needn't be a level. Weight in a distant band can pull a mark far out, and the centre too.", "Densities of states are of both spins, and are converged to about 5%, except beside narrow peaks and in dips. Those at the Fermi level are averaged over about 0.1 eV, so beside a steep edge they take in its tail.", "The rest of the states lies in shells that aren't named, such as most elements' outer s, or in no orbital, as between the atoms. Most metals' empty p shells aren't projected on, so their neighbours' counts and shares take in part of that weight.", "The d shell of La is wide enough to take in part of the neighbours' states, so its weight in the filled states and at the Fermi level can be too high.", "The f shell of La is empty in the free atom, so its count is mixed in from other states, and its weight in the filled states and at the Fermi level depends much on the projection.", "The remaining notes are on the crystal's structure and ground state.", "A real form can lie above another if it is made at high pressure or temperature. DFT can also misrank two forms, as r²SCAN puts rutile above anatase, and hcp Co above bcc."], "caution": "The crystal's structure or ground state is in some doubt; see the notes after the results.", "values": {"filled_shells": {"La 5d": {"electrons_per_atom": 2.3, "centre_eV": -1.72, "lower_mark_eV": -4.9, "upper_mark_eV": -0.2}, "La 4f": {"electrons_per_atom": 0.1, "centre_eV": -1.47, "lower_mark_eV": -5.1, "upper_mark_eV": -0.1}, "Ag 4d": {"electrons_per_atom": 9.7, "centre_eV": -5.05, "lower_mark_eV": -5.3, "upper_mark_eV": -4.7}}, "states_at_the_fermi_level_per_eV_per_atom": 0.75, "mean_states_per_eV_per_atom_in_ranges_from_the_fermi_level": {"−1.5 to 0 eV": 0.64, "−0.3 to 0 eV": 0.78, "0 to 0.3 eV": 1.11, "0 to 1.5 eV": 1.41}, "shares_at_the_fermi_level_percent": {"La 5d": 68, "La 4f": 8, "Ag 4d": 4, "the rest": 20}, "states_at_the_fermi_level_per_eV_per_atom_of_its_element": {"La 5d": 1.02, "La 4f": 0.12, "Ag 4d": 0.065}}, "structure": {"cell": {"a": 3.816}, "sites": [["La", "1a", 0, 0, 0], ["Ag", "1b", 0.5, 0.5, 0.5]], "relaxed_in": "r²SCAN", "starting_structure": "a calculated one from the Materials Project"}, "ground_state": {"method": "r²SCAN", "program": "our DFT code", "energy_above_hull_meV_per_atom": 8, "magnetic_order": "none"}, "notes_on_the_results": {"notes": ["Within 1.5 eV of the Fermi level the density of states, per eV and atom and averaged over about 0.1 eV, is highest (3.57) at the upper end of that range. Within 1.5 eV of the Fermi level it is lowest (0.20) at the lower end of that range.", "The remaining notes are on the crystal's structure and ground state.", "The crystal lies 8 meV per atom above another structure of this formula, one built by analogy with a form of LaAu, in space group Pnma."]}, "run_times": {"this_property": ["Our DFT code, r²SCAN single point with density of states (2 atoms, 9×9×9 k-mesh, 17×17×17 k-mesh for the density of states): 3 s on 4 vCPUs (AMD EPYC)."]}}